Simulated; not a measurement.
{"formula": "LaSbS", "space_group": "P4/nmm", "property": "Mössbauer parameters", "of": {"nucleus": "121Sb"}, "method": {"name": "r²SCAN+rVV10", "program": "dft", "known_error": "In our tests its isomer shifts missed 16 measured ones by 0.5 mm/s on average, and its quadrupole couplings missed 83 measured ones of various elements, three of them Sb's, by 10% in the median."}, "notes": ["The parameters are for atoms at rest. Velocities are for the γ ray of 37.13 keV. The coupling is eQVzz, for the ground level's tabulated quadrupole moment Q of −543 mb (Stone, IAEA, INDC(NDS)-0833, 2021).", "The isomer shift is against InSb, from the density at the nucleus by a straight line that is fitted to the measured shifts of 16 sites. In our tests that line put InSb itself at +0.47 mm/s, and not at zero. How well it ranks similar crystals hasn't been tested.", "Spin–orbit coupling is left out, which can move the gradients at and beside Sb. In our tests it moved some heavy elements' by next to nothing, and Bi's in Bi₂Se₃ by over half."], "values": {"sites": {"Sb": {"isomer_shift_mm_per_s": -0.94, "quadrupole_coupling_mm_per_s": 18.38, "Vzz_1e21_V_per_m2": -41.9, "asymmetry": 0, "Vzz_axis": "along c"}}}, "structure": {"origin_choice": 2, "cell": {"a": 4.179, "c": 9.033}, "sites": [["La", "2c", 0.25, 0.25, 0.3067], ["Sb", "2a", 0.75, 0.25, 0], ["S", "2c", 0.25, 0.25, 0.6287]], "relaxed_in": "r²SCAN+rVV10", "starting_structure": "a calculated one from the Open Quantum Materials Database"}, "ground_state": {"method": "r²SCAN+rVV10", "program": "dft", "energy_above_hull_meV_per_atom": 0, "magnetic_order": "none"}, "notes_on_the_results": {"notes": ["By Löwdin's projections, Sb's valence shell holds 1.65 s and 3.40 p electrons, of which the p orbital along the axis of Vzz holds 1.42 electrons, and the two across it 0.99 each on average. These counts move charge from anions to cations, so they compare only between sites with like neighbours, and to about 0.03 electron. In our tests such counts followed large changes of a gradient, but not always those of about 10%. In a few test crystals an s electron was worth about −19 mm/s of shift, and a p electron +1."]}, "run_times": {"this_property": ["r²SCAN+rVV10 single point with electric field gradients (6 atoms, 2,400 k-points): 10 s on 16 vCPUs (AMD EPYC).", "r²SCAN+rVV10 single point with electric field gradients (6 atoms, 1,210 k-points): 17 s on 4 vCPUs (AMD EPYC).", "r²SCAN+rVV10 single point (6 atoms, 576 k-points): 25 s on 4 vCPUs (AMD EPYC).", "Together these used 5.5 vCPU-minutes."]}}